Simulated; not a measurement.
{"material": "amorphous Si₆₂N₃₈ at 2.305 g/cm³", "nominal_atomic_percent": {"N": 38.0, "Si": 62.0}, "how_its_cells_were_made": "Learned potentials (NEPs) cooled 6 melts of about 100 atoms (starting temperature 3100 to 3500 K) at 5.7 to 22 K/ps, at the stated density. Of several coolings of each, the amorphous one of lowest energy was annealed by the learned potential PET-MAD. The amorphous ones were 6 from NEP89. VASP, in r²SCAN+rVV10 without spin, then relaxed each glass's atoms at 0 K. Springs hindered gas molecules from forming while it was hot. The density is an input. So fast a quench leaves far more dangling bonds than a real film has, and the composition may really crystallise or unmix.", "cell": "Number 6 of 6. One cell's values scatter about the glass's.", "atoms_in_the_cell": {"N": 38, "Si": 62}, "structure": {"method": "A learned potential's quench, last relaxed in r²SCAN+rVV10 by our DFT code.", "cubic_cell_side_angstrom": 11.788, "positions_angstrom": {"N": [[8.97, 1.2, 7.48], [6.12, 4.17, 6.48], [3.84, 1.92, 4.23], [7.73, 6.48, 5.97], [6.35, 8.92, 5.79], [7.84, 4.23, 4.22], [3.35, 0.08, 2.28], [9.04, 5.56, 1.77], [3.52, 1.29, 11.19], [2.4, 5.03, 8.1], [5.94, 1.23, 6.84], [9.22, 4.19, 6.71], [7.41, 3.05, 8.68], [4.58, 2.76, 8.71], [10.68, 6.69, 6.2], [5.48, 0.24, 9.57], [1.89, 6.98, 5.98], [8.21, 0.93, 10.28], [3.21, 4.22, 5.74], [6.65, 4.34, 1.6], [6.82, 6.7, 3.39], [9.08, 8.95, 6.65], [7.75, 11.35, 5.44], [4.55, 10.55, 7.43], [7.34, 10.77, 8.01], [6.03, 2.58, 11.12], [6.55, 1.77, 4.0], [9.21, 7.8, 4.07], [11.4, 4.84, 8.39], [8.52, 3.64, 11.38], [8.74, 2.59, 2.19], [10.51, 11.18, 6.06], [5.14, 4.33, 3.82], [4.68, 2.52, 1.71], [9.36, 1.72, 4.74], [4.79, 6.6, 5.4], [4.99, 11.19, 4.75], [0.45, 4.48, 5.9]], "Si": [[10.64, 9.73, 7.08], [1.28, 7.44, 10.17], [0.25, 7.84, 5.9], [2.04, 0.34, 5.97], [0.25, 9.26, 3.9], [8.12, 2.55, 3.83], [7.77, 4.75, 5.89], [0.74, 4.86, 2.3], [3.48, 4.06, 9.1], [7.65, 9.92, 6.48], [9.18, 7.46, 5.77], [5.92, 10.73, 10.74], [8.47, 6.96, 2.73], [1.98, 5.22, 6.44], [8.29, 4.01, 1.26], [1.39, 10.58, 11.62], [3.39, 7.76, 5.25], [1.72, 6.99, 1.62], [2.29, 0.45, 10.18], [6.41, 7.28, 5.13], [2.58, 2.66, 5.13], [0.08, 1.16, 9.72], [0.05, 11.45, 4.96], [10.28, 3.82, 11.27], [10.97, 1.66, 3.96], [3.21, 7.16, 11.57], [6.57, 5.0, 3.2], [11.61, 7.68, 0.27], [9.15, 0.48, 5.93], [6.3, 0.53, 5.21], [2.31, 9.47, 9.7], [8.98, 2.89, 7.9], [9.89, 8.81, 2.75], [2.38, 8.61, 3.14], [5.43, 3.61, 0.6], [0.58, 3.61, 4.34], [10.92, 9.98, 11.58], [5.12, 2.64, 3.38], [6.0, 2.82, 7.63], [1.07, 5.37, 9.21], [1.43, 2.92, 1.06], [3.36, 1.52, 1.2], [2.94, 11.07, 8.02], [2.03, 4.0, 10.88], [10.82, 5.04, 6.76], [4.78, 9.78, 5.85], [4.79, 4.81, 5.44], [7.75, 11.55, 11.61], [10.63, 5.61, 1.0], [2.99, 10.29, 1.54], [4.15, 5.14, 11.06], [10.64, 10.81, 9.3], [4.07, 9.43, 11.38], [3.59, 0.21, 4.07], [9.39, 10.87, 1.41], [9.99, 1.35, 1.88], [8.59, 0.05, 8.79], [5.82, 11.63, 7.95], [4.86, 1.73, 10.17], [11.37, 1.88, 0.15], [10.88, 3.34, 9.14], [7.58, 2.59, 10.37]]}}, "density": {"method": "It's an input.", "g_per_cm3": 2.3}, "pressure": {"method": "The static pressure at that density, in r²SCAN+rVV10 by our DFT code.", "known_error": "It was within 1.5 GPa of VASP's in 19 films. It depends on the quench, and isn't a prediction of a deposited film's stress.", "gpa": -4.9}, "thermal_conductivity": {"method": "Calculated by the harmonic theory of Allen and Feldman, in r²SCAN+rVV10 without spin, by our plane-wave PAW DFT code. That relaxed the cell's atoms again at its volume, to 0.003 eV/Å, and found its force constants by perturbation theory, at 500 eV and the k-point (¼, ¼, ¼). They were interpolated to 4×4×4 wavevectors, with the long-ranged forces of the Born charges. A mode's diffusivity sums its couplings to the others by the heat flux, and we gave that sum's delta function a Gaussian's standard deviation of 1.4 meV, which is four spacings of the lower half of the modes. The modes have Bose–Einstein statistics, and the structure is frozen at every temperature. Anharmonicity, the long free paths of sound waves, any electrons' heat and a film's interfaces are left out.", "known_error": "It failed its check, and can read far too low. For 17 films of silicon nitride, silicon and carbon at room temperature, it gave a median 0.7 of the measured value, and 0.4 to 1.0 for eight in ten. It told them apart no better than one constant does. Hydrogenated silicon came out at a third of the measured value, and a bulk diamond-like carbon at under a tenth. Three carbon films read 0.8 to 1.5 at room temperature, and 0.4 to 0.9 at 100 K.", "cautions": ["Some of these results are doubtful; see the notes after them."], "at_300_k_w_per_m_k": 0.854, "along_x_y_and_z_at_300_k_w_per_m_k": [0.84, 0.94, 0.783], "by_temperature_w_per_m_k": {"100 K": 0.399, "150 K": 0.585, "200 K": 0.71, "250 K": 0.795, "300 K": 0.854, "400 K": 0.928, "500 K": 0.97, "600 K": 0.995}, "notes_on_the_results": {"cautions": ["In this cell, halving or doubling the Gaussian changes the value at 100 K by 18%."]}}, "dielectric_response": {"method": "Perturbation theory in r²SCAN+rVV10 by our DFT code, on a shifted 2×2×2 mesh, with the ions' part from the harmonic modes at Γ. One soft mode can dominate that part in a cell.", "known_error": "These weren't checked against measurements, and defect levels in a quenched cell's gap can inflate them. In 16 cells the electronic constant was a median 7% above that of a method in VASP, and the static one 11%.", "electronic_dielectric_constant": 7.63, "static_dielectric_constant": 10.4, "mean_born_charges_e": {"N": -2.91, "Si": 1.78}}, "notes_on_the_results": {"remarks": ["The cells that count have small voids, as 4% of their volume lies over 2.5 Å from any atom."]}, "run_times": ["r²SCAN+rVV10 relaxation, perturbation theory with a field and Allen–Feldman sums in our DFT code (100 atoms): 551 s on 16 vCPUs (AMD EPYC)."]}